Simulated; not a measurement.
{"formula": "CsPbI3", "space_group": "Pnma", "property": "relaxed structure and ground state", "method": {"name": "r²SCAN0", "program": "dft", "in_general": "The crystal is relaxed with density functional theory in a plane-wave PAW code, using r²SCAN0, a hybrid of r²SCAN with a quarter of exact exchange, with spin. DFT starts from a learned potential's guess (PET-MAD or PET-OMat) where that lies near the starting structure, and from the starting structure too where the guess goes far. A few collinear magnetic orders are tried wherever a moment survives, and the relaxation keeps the starting symmetry unless such an order lowers it. All this is at 0 K, for perfectly ordered crystals, without zero-point energy, spin–orbit coupling, a Hubbard U or long-range dispersion forces. Here r²SCAN relaxes each crystal first and searches its magnetic orders. r²SCAN0 then relaxes it again on a coarser k-mesh, and its energy is corrected to the usual mesh by the change that r²SCAN shows between the two. In HSE06, where we tested it, that leaves an error of about 2 meV per atom in an insulator, and up to 20 in a metal. Where both functionals give a crystal no moments and a gap of over 0.15 eV, and r²SCAN shows that the coarser mesh displaces its structure, that is corrected in the same way.", "caveats": ["Here k is in the reciprocal axes of the conventional cell. r²SCAN0 is meant for wide gaps. In our tests, those that it put under 5 eV were 0.8 eV too wide on average.", "Spin–orbit coupling, which is left out, may narrow this gap. In our tests on 186 insulators with lead, pooled over methods from PBE and r²SCAN to hybrids and G₀W₀, it took 0.3 eV off the gap in the median, and up to 1.4.", "Two forms have this group. This is the yellow one, and the black perovskite is calculated apart."]}, "values": {"volume_Å3_per_atom": 46.16, "density_g_per_cm3": 5.19, "formation_energy_eV_per_atom": -1.264, "band_gap_eV": 4.12, "least_direct_gap_eV": 4.19, "magnetic_order": "none"}, "structure": {"cell": {"a": 10.622, "b": 4.832, "c": 17.987}, "sites": [["Cs", "4c", 0.0823, 0.25, 0.1722], ["Pb", "4c", 0.3373, 0.25, 0.9393], ["I", "4c", 0.2026, 0.25, 0.788], ["I", "4c", 0.3371, 0.25, 0.5017], ["I", "4c", 0.4721, 0.25, 0.1113]], "relaxed_in": "r²SCAN0", "starting_structure": "a measured one from the Crystallography Open Database", "before_relaxation": {"space_group": "Pnma", "cell": {"a": 10.45, "b": 4.796, "c": 17.76}, "sites": [["Cs", "4c", 0.0843, 0.25, 0.1709], ["Pb", "4c", 0.3397, 0.25, 0.938], ["I", "4c", 0.2009, 0.25, 0.7872], ["I", "4c", 0.3367, 0.25, 0.5016], ["I", "4c", 0.4681, 0.25, 0.1145]]}}, "measured": ["Measured at 295 K: a = 10.450 Å, b = 4.796 Å and c = 17.760 Å (Straus et al., Journal of the American Chemical Society, 2019; COD 4127358). The relaxed volume is 3.7% larger. In the measured cell, the relaxed fractional coordinates put every atom within 0.08 Å of its measured place."], "notes_on_the_results": {"notes": ["Relaxed CsPbI₃: space group Pnma, 20 atoms in the primitive cell, 46.16 Å³ per atom, 5.19 g/cm³", "Neighbours: Cs has 9 I at 3.92 to 4.28 Å. Pb has 6 I at 3.07 to 3.41 Å [PbI₆ octahedron, uneven bonds, angles 84 to 96°]. I1 has 1 Pb at 3.07 Å and 4 Cs (2 at 3.92 and 2 at 3.94 Å). I2 has 2 Pb at 3.25 Å (96° apart) and 3 Cs (2 at 4.00 and 1 at 4.07 Å). I3 has 3 Pb (2 at 3.28 and 1 at 3.41 Å) and 2 Cs at 4.07 and 4.28 Å.", "Formation energy: −1.264 eV per atom, from bcc Cs (space group Im-3m), fcc Pb (space group Fm-3m) and solid I₂ (space group Cmce).", "Magnetism: no moments.", "r²SCAN had relaxed the crystal to 46.58 Å³ per atom.", "Band gap (r²SCAN0): 4.12 eV, indirect, from a point near k = (0, 0.17, 0) to the zone-boundary point k = (0.5, 0, 0.5). The least direct gap is 4.19 eV, at a point near k = (0.43, 0, 0). Spin–orbit coupling, which is left out, may narrow this gap. In our tests on 186 insulators with lead, pooled over methods from PBE and r²SCAN to hybrids and G₀W₀, it took 0.3 eV off the gap in the median, and up to 1.4. On this structure r²SCAN's gap is 2.89 eV, and its least direct gap is 2.92 eV. Here k is in the reciprocal axes of the conventional cell. r²SCAN0 is meant for wide gaps. In our tests, those that it put under 5 eV were 0.8 eV too wide on average."]}, "run_times": {"this_calculation": ["r²SCAN single point, 2 runs (20 atoms): 16 s (6 k-points) and 51 s (12 k-points, spin-polarised) on 4 vCPUs (AMD EPYC).", "r²SCAN single point (20 atoms, 48 k-points): 23 s on 16 vCPUs (AMD EPYC).", "r²SCAN relaxation, 2 runs (20 atoms): 17 s (12 k-points, 6 steps) and 24 s (42 k-points, 2 steps) on 16 vCPUs (Intel Xeon).", "r²SCAN0 relaxation (20 atoms, 6 k-points, 4 steps): 96 s on 32 vCPUs (Intel Xeon).", "r²SCAN single point with band energies, 3 runs (20 atoms, 12 k-points): from 13 s (bands at 14 k-points) to 25 s (bands at 37 k-points) on 16 vCPUs, summing to 57 s.", "r²SCAN0 single point with band energies (20 atoms, 8 k-points, bands at 4 k-points): 79 s on 32 vCPUs (Intel Xeon).", "Together these used 2.2 vCPU-hours."]}}